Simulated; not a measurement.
{"subject": "Diffusion of one P adatom on Ir(111)", "series": ["Adatoms on Ir(111), in which the adatom changes", "P adatoms on metals' close-packed faces, in which the substrate's metal changes"], "substrate": "The cell has Ir₆₄ and one adatom, in 10.84 × 10.84 Å at 60°, and is 22.1 Å high. It was cut from the fcc crystal (a = 3.834 Å in r²SCAN+rVV10), with close-packed rows along x, and its lowest 32 atoms are held. The clean slab was relaxed in each semilocal method, also from one random shake, which found nothing lower by over 0.02 eV. No other reconstruction was tried, whatever the real face does.", "method": {"r²SCAN+rVV10": "Plane-wave PAW in the DFT code, with a cutoff of 570 eV (the middle of a smooth one), 3 × 3 k-points centred on Γ, Gaussian smearing of 0.15 eV extrapolated to zero, and a dipole correction. Sites and saddles were run without spin, unless a test of each found a lower magnetic state. Each site and saddle is converged to 0.03 eV/Å on DFT's own forces, and each saddle's DFT curvature along its path is negative or nearly zero, unless a doubt says otherwise. Forces had an SCF tolerance of 1e-6 eV an atom, which is looser than the default. Each energy had the default, and the program's search for lower electronic states.", "PBEsol": "Converged in the same way at its own lattice constant (-0.1%), with a cutoff of 420 eV. Its points began at r²SCAN+rVV10's, and it had no search of its own for other sites or paths.", "RPBE": "Converged in the same way at its own lattice constant (+1.4%), with a cutoff of 420 eV. Its points began at r²SCAN+rVV10's, and it had no search of its own for other sites or paths.", "search": "The learned potential PET-MAD-S v1.6.0 and then PET-OMAD-S v1.0.0, corrected to this case's 11 r²SCAN+rVV10 points, proposed the structures. From 6 unlike places it found 2 sites and traced 1 path between sites. Exchange with the surface's atoms isn't covered. Every energy here is DFT's, but which sites a saddle joins, and the stability of each point in other directions, rest on that corrected potential.", "left_out": "The energies have no zero-point or thermal part, and no spin–orbit coupling. The cell is neutral, and the surface has no defects but those named."}, "known_errors": ["Against 87 measured barriers on flat faces, mostly of metals, r²SCAN+rVV10's median error is 26% (0.08 eV), more often too high than too low, which misses our mark of 20%. Between cases that share an adatom or a substrate and differ by over 0.1 eV, it has the right order in 169 of 186 pairs, with a mean error of 47% of the mean difference. The measurements have errors too, and those of different laboratories sometimes differ severalfold. On the 67 that all three have, the median errors are 25% in r²SCAN+rVV10, 26% in PBEsol and 19% in RPBE.", "Against 26 measured adsorption energies of metal atoms, nearly all on metals, r²SCAN+rVV10's median error is 26% (0.53 eV; always guessing the measured median gives 15%), and it binds too strongly in 21. That misses our mark of 10%.", "A harder search from other starts, begun on another potential, was made for 24 random cases of this sort. It changed none of 31 barriers by over 0.03 eV, and 2 more had a value in only one of the searches. Rearranged structures are only met by chance, and it met one over 0.1 eV below the usual search's lowest in 1 of those cases. In one its lowest site was 1.6 eV (20%) higher.", "In 15 random cases on flat metals, two more layers with a finer k-mesh and more vacuum changed barriers by a mean of 0.01 eV (2% of their mean size) and at most 0.03 eV, and adsorption energies by a mean of 0.04 eV (1% or less of their mean size) and at most 0.14 eV. In 1 case the larger cell gave no barrier. In one more the two cells' lowest sites were unlike structures, 2.8 eV apart.", "In 11 random cases on flat metals, a wider cell changed barriers by a mean of 0.01 eV (3% of their mean size) and at most 0.07 eV, and adsorption energies by a mean of 0.04 eV (1% of their mean size) and at most 0.11 eV. In one more the two cells' lowest sites were unlike structures, 1.1 eV apart."], "meanings": "An adsorption energy is from the clean slab and the free atom, and is negative where the atom binds. A barrier for hopping is the highest saddle on the lowest route that was found from the adatom's lowest site to a copy of it, less that site's energy. A structure counts as rearranged, and not as a site, if an atom of the slab has left its place, or if the adatom lies over 2 Å below where it would touch the slab from above (by covalent radii).", "energies_eV": {"barrier for hopping, in the easiest direction": {"r²SCAN+rVV10": 0.554, "PBEsol": 0.524, "RPBE": 0.502}, "adsorption energy": {"r²SCAN+rVV10": -5.74, "PBEsol": -5.995, "RPBE": -5.072}}, "agreement_between_methods": ["The barrier for hopping spans 0.052 eV among these 3 methods, or 10% of their mean size.", "The adsorption energy spans 0.923 eV among these 3 methods, or 16% of their mean size.", "They agree on the sign of each energy that more than one of them gives."], "rates_per_second": {"about": "At 25, 100, 250 and 400 °C, for crossing one copy of that saddle from the site that its barrier counts from, by transition-state theory with no tunnelling or recrossing. Every method takes r²SCAN+rVV10's prefactors, which treat the adatom alone, on a held slab, as a quantum harmonic oscillator. The prefactors haven't been checked against measurements, and an error of 0.1 eV in a barrier changes a rate 49-fold at 25 °C and 5.6-fold at 400 °C.", "hopping, in the easiest direction": {"prefactor": "5.9e12, 5.9e12, 5.8e12, 5.8e12 (from vibrations of 7.2, 7.2 and 12.0 THz at the site, and 8.9 and 12.1 THz across the saddle)", "r²SCAN+rVV10": "2.6e3, 1.9e5, 2.7e7, 4.1e8", "PBEsol": "8.3e3, 4.9e5, 5.2e7, 7.0e8", "RPBE": "1.9e4, 9.8e5, 8.5e7, 1.0e9", "fastest_over_slowest": "7.6, 5, 3.2, 2.5"}}, "routes_in_r²SCAN+rVV10": {"barrier for hopping, in the easiest direction": "Routes of this height span the whole plane. On the corrected potential one of them has 2 moves, of 1.6 and 1.6 Å, and advances by (-1.4, 2.4) Å."}, "sites_and_saddles_in_r²SCAN+rVV10": {"lowest site": {"place": "an fcc hollow (above no atom of the second layer)", "nearest_neighbours_A": "3 Ir at 2.30", "height_over_the_clean_slab's_outermost_atom_A": 1.74, "most_displaced_atom_of_the_slab": "Ir, by 0.10 Å", "adatom's_Bader_charge_e": 0.22, "adatom's_Hirshfeld_moment_muB": 0.0, "change_in_the_work_function_eV": -0.05, "atoms_around_the_adatom_A": "P 0.00 0.00 0.00; Ir 1.38 -0.80 -1.65; Ir 0.00 1.60 -1.65; Ir -1.38 -0.80 -1.65; Ir 2.75 1.59 -1.74; Ir 0.00 -3.18 -1.74; Ir -2.75 1.59 -1.74; Ir 1.34 0.78 -3.90; Ir 0.00 -1.55 -3.90; Ir -1.35 0.78 -3.90"}, "saddle of the hop": {"energy_over_the_lowest_site_eV": 0.554, "place": "a bridge", "nearest_neighbours_A": "2 Ir at 2.23", "height_over_the_clean_slab's_outermost_atom_A": 1.77, "most_displaced_atom_of_the_slab": "Ir, by 0.11 Å", "adatom's_Bader_charge_e": 0.24, "adatom's_Hirshfeld_moment_muB": 0.0, "change_in_the_work_function_eV": -0.09, "adatom's_rough_share_of_the_motion_along_the_path": 0.93, "atoms_around_the_adatom_A": "P 0.00 0.00 0.00; Ir 0.71 -1.25 -1.70; Ir -0.73 1.24 -1.70; Ir -2.04 -1.18 -1.72; Ir 2.06 1.19 -1.72; Ir 0.69 0.40 -3.94; Ir 3.42 -1.18 -1.78; Ir -3.42 1.19 -1.77; Ir 0.69 3.55 -1.78; Ir -0.68 -3.56 -1.77"}, "other site 1": {"energy_over_the_lowest_site_eV": 0.006, "place": "an hcp hollow (above an atom of the second layer)", "nearest_neighbours_A": "3 Ir at 2.29", "height_over_the_clean_slab's_outermost_atom_A": 1.7, "most_displaced_atom_of_the_slab": "Ir, by 0.11 Å", "adatom's_Bader_charge_e": 0.23, "adatom's_Hirshfeld_moment_muB": 0.0, "change_in_the_work_function_eV": -0.05, "atoms_around_the_adatom_A": "P 0.00 0.00 0.00; Ir 0.00 -1.63 -1.61; Ir 1.41 0.81 -1.61; Ir -1.41 0.81 -1.61; Ir 2.74 -1.58 -1.70; Ir -2.74 -1.58 -1.70; Ir 0.00 3.17 -1.70; Ir 0.00 0.00 -3.87"}}, "clean_surface": {"work_function_eV": {"r²SCAN+rVV10": 5.57, "PBEsol": 5.57, "RPBE": 5.31}, "top_layer's_d_band_centre_from_the_Fermi_level_eV": {"r²SCAN+rVV10": {"Ir": -2.32}}}, "free_atom": {"moment_muB": {"r²SCAN+rVV10": 3.0, "PBEsol": 3.0, "RPBE": 3.0}}, "run_times": ["r²SCAN+rVV10 relaxation of a bulk metal in the DFT code (1 atoms): 12 s on 8 vCPUs (AMD EPYC).", "r²SCAN+rVV10 relaxation of a clean slab (64 atoms): 551 s on 16 vCPUs (AMD EPYC).", "search for sites and paths on the learned potential PET-MAD-S v1.6.0 (65 atoms): 82 s on 8 vCPUs (Intel Xeon).", "r²SCAN+rVV10 single points that steer the search in the DFT code (65 atoms): 1,005 s on 16 vCPUs (Intel Xeon).", "search for sites and paths on the learned potential PET-OMAD-S v1.0.0, corrected to the DFT points so far, 2 runs (65 atoms): 79 to 124 s each on 8 vCPUs (AMD EPYC).", "r²SCAN+rVV10 points that settle a minimum, and its search for lower states, in the DFT code, 2 runs (65 atoms): 1,018 to 1,502 s each on 16 vCPUs (Intel Xeon).", "r²SCAN+rVV10 points that settle a saddle, and its search for lower states, in the DFT code (65 atoms): 847 s on 16 vCPUs (AMD EPYC).", "r²SCAN+rVV10 single point of a clean slab, with the search for lower states, in the DFT code (64 atoms): 474 s on 16 vCPUs (AMD EPYC).", "r²SCAN+rVV10 states of a free atom in the DFT code (1 atoms): 82 s on 8 vCPUs (Intel Xeon).", "r²SCAN+rVV10 single points for the adatom's vibrations in the DFT code, 2 runs (65 atoms): 363 to 566 s each on 16 vCPUs (AMD EPYC, Intel Xeon).", "PBEsol relaxation of a bulk metal in the DFT code (1 atoms): 8 s on 8 vCPUs (AMD EPYC).", "PBEsol relaxation of a clean slab, 2 runs (64 atoms): 17 to 185 s each on 16 vCPUs (AMD EPYC).", "PBEsol single point of a clean slab, with the search for lower states, in the DFT code (64 atoms): 175 s on 16 vCPUs (AMD EPYC).", "PBEsol states of a free atom in the DFT code (1 atoms): 12 s on 8 vCPUs (AMD EPYC).", "PBEsol points that settle a minimum, and its search for lower states, in the DFT code, 2 runs (65 atoms): 205 to 277 s each on 16 vCPUs (AMD EPYC).", "PBEsol points that settle a saddle, and its search for lower states, in the DFT code (65 atoms): 306 s on 16 vCPUs (Intel Xeon).", "RPBE relaxation of a bulk metal in the DFT code (1 atoms): 9 s on 8 vCPUs (AMD EPYC).", "RPBE relaxation of a clean slab, 2 runs (64 atoms): 16 to 190 s each on 16 vCPUs (AMD EPYC).", "RPBE single point of a clean slab, with the search for lower states, in the DFT code (64 atoms): 210 s on 16 vCPUs (AMD EPYC).", "RPBE states of a free atom in the DFT code (1 atoms): 13 s on 8 vCPUs (AMD EPYC).", "RPBE points that settle a minimum, and its search for lower states, in the DFT code, 2 runs (65 atoms): 324 to 723 s each on 16 vCPUs (AMD EPYC, Intel Xeon).", "RPBE points that settle a saddle, and its search for lower states, in the DFT code (65 atoms): 316 s on 16 vCPUs (Intel Xeon)."]}